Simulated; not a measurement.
{"formula": "SiB6", "space_group": "Pm-3m", "property": "the elastic constants, and the bulk, shear and Young's moduli", "method": {"name": "small strains, starting from the crystal as relaxed in r²SCAN+D4", "program": "our DFT code", "run_in": "r²SCAN+D4", "as_run": ["Our DFT code strained the relaxed crystal, in r²SCAN+D4."], "by_quantity": ["elastic constant C₁₁, elastic constant C₁₂, elastic constant C₁₃, elastic constant C₃₃, elastic constant C₄₄, elastic constant C₆₆: r²SCAN+D4; from a calculation that gave no moduli"], "in_general": "The cell is strained slightly along each independent direction, its atoms are relaxed, and the elastic constants are read from the stresses, in the ground state's own method and magnetic order. The moduli are Hill's means for a dense polycrystal at 0 K. They say how a perfect crystal gives at first, and nothing of when it yields or breaks. Our DFT code, VASP or ABINIT gives the forces and stresses, and our own scripts fit the constants to them. Outside our DFT code they also relax the atoms, and they correct VASP's stress for its cutoff."}, "notes": ["Our DFT code strained the relaxed crystal, in r²SCAN+D4."], "caution": "Some of these results are doubtful; see the notes after them.", "values": {"bulk_modulus_in_GPa": null, "shear_modulus_in_GPa": null, "Young's_modulus_in_GPa": null}, "structure": {"cell": {"a": 4.117}, "sites": [["Si", "1a", 0, 0, 0], ["B", "6f", 0.2002, 0.5, 0.5]], "relaxed_in": "r²SCAN+D4", "starting_structure": "a calculated one from the Materials Project"}, "notes_on_the_results": {"notes": ["Elastic constants in GPa (atoms relaxed under strains of about 1%): C₁₁ = 426, C₁₂ = 23.2, C₄₄ = −13.9.", "The crystal is mechanically unstable, and has no moduli: the strain ε₆ lowers its energy.", "A scan of these strained cells with the program dftd4 found no sharp step in D4."], "on_the_method": {"caveats": ["The crystal is mechanically unstable, and has no moduli: the strain ε₆ lowers its energy.", "This cubic structure comes from an early report, and calculations find it mechanically unstable. Real SiB₆ is a far larger, disordered orthorhombic crystal."]}}, "run_times": {"this_calculation": ["Our DFT code, r²SCAN+D4 relaxation in a fixed cell for the elastic constants, 3 runs (7 atoms, 17×17×17 k-mesh): from 5 s (2 steps) to 51 s (5 steps) on 16 vCPUs (Intel Xeon), summing to 88 s.", "dftd4, D4 dispersion coefficients under strain (7 atoms): 1 s on 4 vCPUs (AMD EPYC).", "Together these used 24 vCPU-minutes."]}}